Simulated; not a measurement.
{"formula": "La2Ni3RhSn4", "space_group": "P-4m2", "property": "electric field gradients and quadrupole couplings", "method": {"name": "r²SCAN", "program": "our DFT code", "known_error": "In our tests on 74 crystals, none a known magnet or with a U, 83 quadrupole couplings lay typically 10% from the measured ones, but small ones can be far off, and in four salts with nearly degenerate d orbitals Fe's Mössbauer splittings were mostly 1.6 to 3 times too large."}, "notes": ["The gradients are for atoms at rest. Vzz is the tensor's principal value of largest size. A coupling is the size of eQVzz/h, for the isotope's tabulated quadrupole moment Q (Stone, IAEA, INDC(NDS)-0833, 2021). A site's number counts its element's sites in the structure's order.", "Spin–orbit coupling is left out, which can move the gradients at and beside Sn. In our tests it moved some heavy elements' by next to nothing, and Bi's in Bi₂Se₃ by over half.", "The gradients are those of the magnetic state, whose order, uneven filling of the orbitals or slight distortion can give a site a gradient or an asymmetry that the structure's symmetry forbids. Where it makes a site's atoms differ, the largest is given. An NQR line leaves out the hyperfine field of that order, which would split it.", "The remaining notes are on the crystal's structure and ground state.", "r²SCAN can give a metal moments that are too large, or that the real one lacks, and can choose the wrong order."], "caution": "Some of these results are doubtful; see the notes after them.", "structure": {"cell": {"a": 4.469, "c": 10.362}, "sites": [["La", "2g", 0, 0.5, 0.2447], ["Ni", "1a", 0, 0, 0], ["Ni", "2g", 0, 0.5, 0.6243], ["Rh", "1b", 0.5, 0.5, 0], ["Sn", "1c", 0.5, 0.5, 0.5], ["Sn", "1d", 0, 0, 0.5], ["Sn", "2g", 0, 0.5, 0.8683]], "relaxed_in": "r²SCAN", "starting_structure": "a calculated one from the Alexandria database"}, "values": {"sites": {"La": {"Vzz_1e21_V_per_m2": 2.64, "asymmetry": 0.7, "Vzz_axis": "along c", "isotope": "139La", "quadrupole_coupling_size_MHz": 13.2, "highest_NQR_line_MHz": 2.67}, "Ni1": {"Vzz_1e21_V_per_m2": -4.72, "asymmetry": 0.0, "isotope": "61Ni", "quadrupole_coupling_size_MHz": 18.5, "highest_NQR_line_MHz": 9.24}, "Ni2": {"Vzz_1e21_V_per_m2": -1.52, "asymmetry": 0.16, "isotope": "61Ni", "quadrupole_coupling_size_MHz": 5.95, "highest_NQR_line_MHz": 2.99}, "Rh": {"Vzz_1e21_V_per_m2": -2.93, "asymmetry": 0.0}, "Sn1": {"Vzz_1e21_V_per_m2": -12.9, "asymmetry": 0.0}, "Sn2": {"Vzz_1e21_V_per_m2": -13.4, "asymmetry": 0.0}, "Sn3": {"Vzz_1e21_V_per_m2": 2.7, "asymmetry": 0.47}}}, "ground_state": {"method": "r²SCAN", "program": "our DFT code", "energy_above_hull_meV_per_atom": 19, "magnetic_order": "ferromagnetic", "kind_of_order_is_decided_in_this_method": false}, "notes_on_the_results": {"notes": ["The gradient at Ni1 and Ni2 is less sure than the known error says. In our repeats of gradients over 0.3 × 10²¹ V/m² that passed our other checks, our DFT code's and VASP's sizes differed by over a quarter at 17 of 48 sites of Ni and 12 of 44 of Ir, against 4% of all others.", "At Ni1, Ni2, Rh, Sn1, Sn2 and Sn3, a coarser mesh of k-points may change the gradient by up to a quarter, or by 0.04 × 10²¹ V/m² where it is small.", "The remaining notes are on the crystal's structure and ground state.", "The magnetic order is undecided, since the lowest states are too close to rank with confidence."]}, "run_times": {"this_property": ["Our DFT code, r²SCAN single point with electric field gradients, 2 runs (10 atoms, spin-polarised): 80 s (968 k-points) and 2.3 min (1,960 k-points) on 16 vCPUs (AMD EPYC)."]}}